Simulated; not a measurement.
{"formula": "CsK5F6", "space_group": "C2/m", "property": "refractive index and optical absorption", "method": {"name": "r²SCAN by independent particles, moved to HSE06's gap, without excitons, local fields, phonons or spin–orbit coupling", "program": "dft", "known_error": "In our tests on 54 crystals with direct gaps over 1.2 eV, it missed the refractive index measured below the gap by 3% on average, while Abbe numbers were about a quarter too high, and absorption near the edge was often only half the measured."}, "notes": ["The onsets rest on HSE06's gap, which is too narrow in such halides, and leave out excitons, which lower a real edge and so take back part of that error. In our tests on five, that gap lay from 1.5 eV under the measured edge of absorption to 0.3 above it.", "The remaining notes are on the crystal's structure and ground state.", "The gap of a halide in r²SCAN is typically 25 to 35% too narrow, by our tests."], "values": {"refractive_index_at_long_wavelengths": 1.42, "electronic_permittivity": 2.03, "refractive_index_at_589_nm": 1.43, "birefringence_at_long_wavelengths": 0.001, "birefringence_at_589_nm": 0.001, "abbe_number": 91, "onset_of_direct_absorption_at_1_per_μm_eV": 7.98, "onset_above_band_gap_eV": 0.09, "onset_of_direct_absorption_at_10_per_μm_eV": 8.86, "direct_absorption_at_589_nm_per_μm": 0, "efficiency_of_an_ideal_solar_cell_0.5_μm_thick_by_direct_absorption_percent": 0.0}, "structure": {"cell": {"a": 6.683, "b": 11.56, "c": 6.665, "beta": 109.62}, "sites": [["Cs", "2a", 0, 0, 0], ["K", "2d", 0, 0.5, 0.5], ["K", "4g", 0, 0.3332, 0], ["K", "4h", 0, 0.1655, 0.5], ["F", "4i", 0.2663, 0, 0.7378], ["F", "8j", 0.2358, 0.3224, 0.7419]], "relaxed_in": "r²SCAN", "starting_structure": "a calculated one from the Alexandria database"}, "ground_state": {"method": "r²SCAN", "program": "dft", "energy_above_hull_meV_per_atom": 19, "magnetic_order": "none"}, "notes_on_the_results": {"notes": ["Every transition is moved up by 1.27 eV, which makes the least direct gap 7.91 eV, as in HSE06. That is also its band gap, to within 0.02 eV.", "The transition across r²SCAN's least direct gap, at Γ, is weak: its Kane energy 2|p|²/m is 0.49 eV, as a mean over polarisations. The first transition at that point whose mean Kane energy is 1 eV or more lies 0.04 eV higher.", "Some polarisation reaches 1 per μm at 7.97 eV, and at 8.05 eV all of them do, a spread of 0.09 eV. The first polarisation lies at 43° from a and the last at 35° from a, 77° apart.", "Up to 15 eV, the mean ε₂, smoothed by 0.1 eV, has peaks of 1.8 at 11.8 eV, 1.6 at 12.5 eV, 1.4 at 13.8 eV and 3.3 at 14.9 eV."]}, "run_times": {"this_property": ["HSE06 single point with band energies (12 atoms, 3×3×3 k-mesh, bands at 7 k-points): 15 s on 16 vCPUs (Intel Xeon).", "r²SCAN single point with independent-particle optics (12 atoms, 80 k-points, 103 bands, k·p interpolation between the k-points): 57 s on 4 vCPUs (Intel Xeon).", "r²SCAN single point with independent-particle optics (12 atoms, 80 k-points, 1 k-point for the optics, 34 empty bands): 19 s on 4 vCPUs (Intel Xeon).", "Together these used 9.1 vCPU-minutes."]}}